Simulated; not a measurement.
{"formula": "K3Ca(PO4)2", "space_group": "C2/m", "property": "magnetic ground state among collinear orders", "method": {"name": "r²SCAN", "program": "dft", "known_error": "On insulators without a U in our tests, it told rightly whether a magnet has a net moment or is an antiferromagnet in 124 of 135, missed measured ordered moments by 0.4 μB on average, and gave an order to 9 of 22 that really have none. Its competing phases and elements may have used any of our builds. Put on one zero, their energies agreed within 0.13 meV per atom in nine of ten, but about one magnetic run in fifty ended in another state."}, "notes": ["The moments are spins alone, and a site's is that within a sphere whose radius is about 0.4 of its atom's shortest bond.", "A label such as O2 counts that element's sites, in the structure's order.", "Where the moments lie on non-metals, the gap in r²SCAN can be far narrower than a hybrid functional's."], "caution": "Some of these results are doubtful; see the notes after them.", "values": {"magnetic_order": "ferromagnetic", "kind_of_order_is_decided_in_this_method": false, "net_moment_μB_per_formula_unit": 1.0, "magnetisation_T": 0.056, "site_moments_μB": {"O2": 0.31, "O1": 0.08}, "list_of_orders_from_another_structure_or_filling": [{"order": "parallel spins (0.2 μB on O)", "energy_meV_per_magnetic_atom": 0}, {"order": "spins opposed in 1/3 of the O–O pairs at 3.35 Å, all at 6.63 Å and all at 7.43 Å (0.2 μB on O)", "energy_meV_per_magnetic_atom": 9.6}, {"order": "spins opposed in none of the O–O pairs at 3.35 Å, none at 6.63 Å and all at 7.43 Å (0.2 μB on O)", "energy_meV_per_magnetic_atom": 9.6}, {"order": "spins opposed in 1/3 of the O–O pairs at 3.35 Å, all at 6.63 Å and none at 7.43 Å (0.2 μB on O)", "energy_meV_per_magnetic_atom": 10.0}, {"order": "spins opposed in all of the O–O pairs at 3.35 Å, all at 6.63 Å and all at 7.43 Å (0.2 μB on O)", "energy_meV_per_magnetic_atom": 28}]}, "structure": {"cell": {"a": 9.92, "b": 5.69, "c": 7.366, "beta": 96.02}, "sites": [["K", "2a", 0, 0, 0], ["K", "4i", 0.3291, 0, 0.3087], ["Ca", "2c", 0, 0, 0.5], ["P", "4i", 0.3469, 0, 0.7559], ["O", "4i", 0.1915, 0, 0.7158], ["O", "4i", 0.3761, 0, 0.9679], ["O", "8j", 0.0928, 0.279, 0.3242]], "relaxed_in": "r²SCAN", "starting_structure": "a calculated one from the Alexandria database"}, "ground_state": {"method": "r²SCAN", "program": "dft", "energy_above_hull_meV_per_atom": 32}, "notes_on_the_results": {"notes": ["By their coarse meshes of k-points, the list's energies can be several meV off.", "The runs in the list of orders had another structure, spin state or filling of the orbitals than the ground state, so their energies don't measure the coupling of its spins.", "The crystal's relaxation began in space group P-3m1 with 14 atoms in the primitive cell, and didn't keep that symmetry.", "The magnetic order is undecided, since the lowest states are too close to rank with confidence. One of them has opposed spins and no net moment, and the values are for another.", "This is the lowest state found from ten collinear starts. The list's distances and energies, per magnetic atom, are from rougher runs with fewer k-points, on the structure to which parallel spins first relaxed. With the two compared states relaxed and with the full k-points, the best other state (spins opposed in 2/3 of the pairs at 3.35 Å, none at 6.63 Å and all at 7.43 Å) lies within 0.1 meV per magnetic atom of it. The gap depends on the order: in r²SCAN and on the same k-points, another state, with opposed spins and no net moment, has a gap that is 0.14 eV wider. The list leaves out further states, from +10.6 up. The atoms that count as magnetic here are 1/4 of the O.", "Parallel spins gain 74 meV per magnetic atom by a distortion that changes the crystal's symmetry, to which an opposed order led, and the comparison allows for that."]}}